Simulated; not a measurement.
{"formula": "SiSe2", "space_group": "I4/mcm", "property": "point defect", "of": {"defect": "Al on Si's site"}, "method": {"name": "DD-RSH-CAM supercell at one k-point, with the atoms held where r²SCAN+rVV10 left them after a search in PBEsol, and corrected for its size", "program": "VASP 6.6.1, with our DFT code for the band gap and the permittivities, and pydefect 0.10.1 for the correction", "known_error": "Four deep acceptors' levels were 0.4 to 1.2 eV deeper than measured."}, "notes": ["Charges from +1 to −1 were calculated, in a supercell of 48 atoms whose images lie 11.8 Å apart. There, at one mean-value k-point, away from Γ, VASP relaxed seven defect structures with PBEsol, and then, with r²SCAN+rVV10, the best at each charge that the defect held. A relaxation stops, often at its first step in the second functional, once it is predicted to gain under 4 meV more in the first or 8 meV in the second, and that gain is counted. One that runs out of steps may have up to 50 meV left. The size correction (after Kumagai and Oba) uses a static permittivity of 4.2 to 9.0 by axis.", "Only the nearest neighbours are listed, so longer bonds may be left out.", "The remaining notes are on the crystal's structure and ground state.", "The gap in r²SCAN+rVV10 is typically 20 to 30% too narrow, by our tests."], "caution": "The crystal's structure or ground state is in some doubt; see the notes after the results.", "values": {"host_band_gap_eV": 3.28, "stable_charges": [0, -1], "transition_levels": [{"charges": "0/-1", "above_valence_band_eV": 0.89, "below_conduction_band_eV": 2.39}]}, "structure": {"cell": {"a": 7.822, "c": 5.91}, "sites": [["Si", "4b", 0, 0.5, 0.25], ["Se", "8h", 0.1573, 0.6573, 0]], "relaxed_in": "r²SCAN+rVV10", "starting_structure": "a calculated one from the Materials Project"}, "ground_state": {"method": "r²SCAN+rVV10", "program": "our DFT code", "energy_above_hull_meV_per_atom": 30, "magnetic_order": "none"}, "notes_on_the_results": {"notes": ["VASP then ran DD-RSH-CAM on three of the defect's structures and on the perfect cell, with the atoms held. Those are the states that were stable in r²SCAN or might become so, and the hybrid hasn't tested any other charge. The valence-band top is the perfect cell's highest level, moved by r²SCAN's step from its k-point to the true top, and the gap of 3.3 eV is DD-RSH-CAM's by our DFT code. DD-RSH-CAM's share of exact exchange falls from 100% at short range to 22% at long range, which is the inverse of the crystal's electronic permittivity, and is half way between at 0.4 Å.", "As the Fermi level rises through the gap, the defect's charge goes from 0 to −1. (0/−1) lies 0.89 eV above the valence-band top and 2.39 eV below the conduction-band bottom. No positive state was found to be stable in the gap (though the crossing (+1/0) lies only 0.01 eV inside the valence band).", "Counting from the valence-band top, the study from r²SCAN+rVV10's energies, in HSE06's gap of 2.5 eV, has (0/−1) at 0.74 eV. That puts (0/−1) 1.76 eV below HSE06's conduction-band bottom.", "At a charge of −1, it has 4 Se at 2.39 Å, where Si had 4 Se at 2.28 Å. At a charge of 0, with one unpaired electron and 84% of the atoms' spin on eight Se, it has 4 Se at 2.39 Å, where Si had 4 Se at 2.28 Å.", "The remaining notes are on the crystal's structure and ground state.", "The crystal lies 30 meV per atom above another structure of this formula, one built by analogy with a form of SiS₂, in space group P2_1/c, whose strongest bonds, judged by their lengths, form layers."]}, "run_times": {"this_property": ["Our DFT code, r²SCAN DFPT permittivity and Born charges with their ground state (6 atoms, 96 k-points, further k-points of its own for the field's response): 28 s on 4 vCPUs (AMD EPYC).", "Our DFT code, RPA@r²SCAN dielectric matrix at one q-point with its ground state (6 atoms, 3 k-points, 754 empty bands, 150 eV screening cutoff): 6 s on 16 vCPUs (AMD EPYC).", "Our DFT code, DD-RSH-CAM single point (6 atoms, 45 k-points): 10 s on 16 vCPUs (AMD EPYC).", "Our DFT code, DD-RSH-CAM's screened stand-in single point with band energies (6 atoms, 45 k-points, bands at 3 k-points): 21 s on 16 vCPUs (AMD EPYC).", "Our DFT code, r²SCAN single point, 2 runs (6 atoms): 5 s (45 k-points) and 7 s (256 k-points) on 4 vCPUs (AMD EPYC).", "Our DFT code, r²SCAN single point with band energies, 3 runs (6 atoms, 45 k-points): from 5 s (bands at 25 k-points) to 10 s (bands at 60 k-points) on 4 vCPUs (AMD EPYC), summing to 22 s.", "Our DFT code, HSE06 single point with band energies (6 atoms, 45 k-points, bands at 3 k-points): 19 s on 16 vCPUs (Intel Xeon).", "Our DFT code, r²SCAN single point with band energies (6 atoms, 5×5×5 k-mesh, bands at 4 k-points): 5 s on 4 vCPUs (Intel Xeon).", "Our DFT code, r²SCAN DFPT Γ-point phonons, permittivity and Born charges with their ground state (6 atoms, 96 k-points, further k-points of its own for the field's response): 21 s on 16 vCPUs (Intel Xeon).", "pydefect, finite-size charge corrections, 15 runs: 2 to 3 s each on 4 vCPUs, summing to 34 s.", "Its runs, timed or not, include those on the perfect crystal, and the semilocal search for the defect's structures."]}}